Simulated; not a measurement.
{"formula": "Lu3BC3", "space_group": "Cmcm", "property": "Seebeck coefficient against doping and temperature", "of": {"carriers": "electrons"}, "method": {"name": "Boltzmann equation at a constant relaxation time, on r²SCAN's bands with spin–orbit coupling", "program": "The DFT code and BoltzTraP2 26.3.1", "known_error": "In our tests on six undoped semimetals at 300 K, it had the wrong sign in four, and missed the measured coefficients by 9 to 177 μV/K. In later tests with the DFT code on ScAs and WSi₂, whose bands overlap by over 1 eV, it had the right signs, and missed their small coefficients by up to 7 μV/K. Our only test on a doped crystal whose bands overlap by over 0.1 eV in r²SCAN was Cu₃SbSe₄, which is really a semiconductor, and there it missed measured coefficients by up to 340 μV/K. Our checks add no k-points between the lines that a note describes, so a value can occasionally be off by several times what they show, above all where many bands cross near an edge, as in a supercell."}, "notes": ["Each mass is that of one parabolic band with as many electrons and the same conductivity or Seebeck coefficient. Those are of the electrons alone, and count the undoped crystal's own among them.", "The values without an axis are for grains of all orientations side by side.", "While one sign of carrier conducts, the coefficient depends on how the relaxation time changes with energy, and not on its length. The second set of values has scattering in proportion to the density of states, which in doped crystals missed measurements by more, nearly always falling short, and sometimes had the wrong sign. Among undoped semimetals it had the measured sign in CoSi, NbP, NbAs, TaAs and ScAs, but on r²SCAN's bands not in Fe₂VAl.", "Doping only moves the Fermi level in the static crystal's bands, which is crude at 10²¹ per cm³. Phonon drag and polarons are left out, and whether the crystal can be so doped or so heated isn't calculated."], "caution": "Some of these results are doubtful; see the notes after them.", "values": {"net_doping_per_cm3": [1e+18, 1e+19, 1e+20, 1e+21], "seebeck_coefficient_microvolt_per_K": {"300 K": [-4, -4, -5, -4], "600 K": [-6, -6, -7, -8], "900 K": [-7, -7, -7, -14]}, "seebeck_coefficient_with_scattering_by_density_of_states_microvolt_per_K": {"300 K": [1, 1, 1, 7], "600 K": [7, 7, 7, 13], "900 K": [14, 14, 14, 18]}, "seebeck_coefficient_by_axis_microvolt_per_K": {"a": {"300 K": [11, 11, 11, 14], "600 K": [23, 23, 23, 24], "900 K": [34, 34, 34, 30]}, "b": {"300 K": [8, 8, 8, 5], "600 K": [17, 17, 16, 10], "900 K": [24, 23, 23, 13]}, "c": {"300 K": [-31, -30, -30, -18], "600 K": [-56, -55, -54, -37], "900 K": [-76, -76, -74, -57]}}, "conductivity_over_relaxation_time_1e18_per_ohm_m_s": {"300 K": [87, 87, 88, 95], "600 K": [88, 88, 88, 94], "900 K": [89, 89, 90, 95]}, "conductivity_over_relaxation_time_by_axis_1e18_per_ohm_m_s": {"a": {"300 K": [87, 87, 85, 71], "600 K": [88, 87, 86, 72], "900 K": [89, 89, 88, 75]}, "b": {"300 K": [84, 84, 83, 76], "600 K": [86, 86, 85, 77], "900 K": [89, 89, 88, 80]}, "c": {"300 K": [90, 90, 94, 140], "600 K": [90, 90, 95, 130], "900 K": [90, 91, 94, 130]}}, "undoped_seebeck_coefficient_microvolt_per_K": {"300 K": -4, "600 K": -6, "900 K": -6}, "undoped_seebeck_coefficient_with_scattering_by_density_of_states_microvolt_per_K": {"300 K": 1, "600 K": 7, "900 K": 14}, "undoped_seebeck_coefficient_by_axis_microvolt_per_K": {"a": {"300 K": 11, "600 K": 23, "900 K": 34}, "b": {"300 K": 8, "600 K": 17, "900 K": 24}, "c": {"300 K": -31, "600 K": -56, "900 K": -76}}, "undoped_conductivity_over_relaxation_time_1e18_per_ohm_m_s": {"300 K": 87, "600 K": 88, "900 K": 89}, "undoped_conductivity_over_relaxation_time_by_axis_1e18_per_ohm_m_s": {"a": {"300 K": 87, "600 K": 88, "900 K": 89}, "b": {"300 K": 84, "600 K": 86, "900 K": 89}, "c": {"300 K": 90, "600 K": 90, "900 K": 90}}, "undoped_carriers_of_each_sign_per_cm3": {"300 K": 8.2e+20, "600 K": 8.5e+20, "900 K": 9.1e+20}, "fermi_level_above_the_conduction_band_bottom_eV": {"300 K": [0.39, 0.4, 0.41, 0.52], "600 K": [0.39, 0.39, 0.4, 0.51], "900 K": [0.39, 0.39, 0.4, 0.5]}, "conductivity_mass_in_electron_masses": {"300 K": [0.55, 0.55, 0.56, 0.63], "600 K": [0.57, 0.57, 0.58, 0.66], "900 K": [0.61, 0.61, 0.62, 0.7]}, "seebeck_mass_in_electron_masses": {"300 K": [0.97, 0.97, 0.97, 0.89], "600 K": [0.95, 0.95, 0.95, 0.93], "900 K": [0.96, 0.96, 0.96, 1.0]}, "highest_power_factor_over_relaxation_time_1e10_W_per_m_K2_s": {"300 K": 0.28, "600 K": null, "900 K": null}, "doping_at_that_power_factor_per_cm3": {"300 K": 5e+20, "600 K": null, "900 K": null}, "seebeck_coefficient_at_that_power_factor_microvolt_per_K": {"300 K": -6, "600 K": null, "900 K": null}, "overlap_of_these_bands_eV": 0.74}, "structure": {"cell": {"a": 4.957, "b": 4.982, "c": 15.668}, "sites": [["Lu", "4c", 0, 0.0791, 0.25], ["Lu", "8f", 0, 0.4257, 0.6046], ["B", "4a", 0, 0, 0], ["C", "4c", 0, 0.5852, 0.25], ["C", "8f", 0, 0.0838, 0.0888]], "relaxed_in": "r²SCAN", "starting_structure": "a calculated one from the Materials Project"}, "ground_state": {"method": "r²SCAN", "program": "dft", "energy_above_hull_meV_per_atom": 0, "magnetic_order": "none"}, "notes_on_the_results": {"notes": ["The undoped crystal's own electrons and holes change the coefficient by 10 μV/K or more up to 10²¹ per cm³ at 300 K, up to 10²¹ at 600 K and up to 10²¹ at 900 K, and the second set's often at heavier doping and lower temperature too. Those values hang on the overlap, and on giving electrons and holes the same relaxation time. r²SCAN can close a real gap.", "The bands have an overlap of 0.74 eV, against an overlap of 0.73 eV without spin–orbit coupling. A narrow gap or an overlap can change much with the method, and these results with it.", "The sums count the calculated bands' states within 1.2 eV of the band edges, with BoltzTraP2's limit on the Fermi function's argument (fd._FD_XMAX) set to 60. For the second set, our script finds the mean squared velocity at each energy in bins of 0.005 meV, on up to eight randomly shifted k-meshes.", "BoltzTraP2 interpolated the bands from 3,579 k-points that symmetry leaves distinct, and misses further points in and around the overlap by about 1 meV. The crystal's lattice planes lie up to 15.7 Å apart, so each k-point near a band edge was put on a line of 16 across the zone, at right angles to those planes. As a check, the sums were repeated with lines of half as many, and with a Fourier series that is smoother from one line to the next, and on a coarser mesh of the interpolated bands, each time with other random shifts. That changes the given tables of Seebeck coefficients and conductivities by 2% or less, with a coefficient's size taken as at least 86 μV/K and at most 500. Any that it changes by over 5%, or doesn't give, is null, as is an axis's coefficient wherever its conductivity is. So is any mass or power factor that rests on one, or itself changes by over 10%, or whose best doping isn't settled.", "If the real crystal has a gap, even HSE06 may leave it too narrow or closed, since the structure was relaxed without one, which can move the bonds that set it.", "The undoped values hang on the overlap, and the coefficient above all on the assumption that electrons and holes have the same relaxation time. At 300, 600 and 900 K the two sets disagree even in its sign, so the bands alone don't settle it.", "The highest power factor is sought among the dopings of 10¹⁷ to 10²¹ per cm³ that give the coefficient the carriers' own sign, and leave the Fermi level within 0.5 eV of the overlap. At 300 K its coefficient is under 100 μV/K in size, so the carriers' own conduction of heat would leave a poor thermoelectric."]}, "run_times": {"this_property": ["r²SCAN+SOC single point with band energies, 7 runs (14 atoms, 288 k-points): from 33 s (bands at 62 k-points) to 1.7 min (bands at 126 k-points) on 16 vCPUs, summing to 7.8 min.", "r²SCAN+SOC single point with band energies, 13 runs (14 atoms, 288 k-points): from 67 s to 3.3 min (both of those: bands at 213 k-points) on 16 vCPUs (Intel Xeon), summing to 30 min.", "BoltzTraP2, band interpolation and Boltzmann transport, 3 runs (14 atoms, 13 bands, 3,579 irreducible k-points): 2.1 to 3.4 min each on 16 vCPUs (AMD EPYC), summing to 8.1 min.", "BoltzTraP2, band interpolation and Boltzmann transport (14 atoms, 13 bands, 2,389 irreducible k-points): 1.9 min on 4 vCPUs (AMD EPYC).", "Together these used 12 vCPU-hours."]}}